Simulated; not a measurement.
{"formula": "NaRu(PO4)2", "space_group": "R-3", "property": "band gap", "method": {"name": "HSE06, without phonons or spin–orbit coupling", "program": "dft", "known_error": "In our one test on a magnet of a 4d or 5d metal HSE06's gap was about 2 eV wider than the measured one, and in 44 magnetic insulators of 3d metals it missed by 0.7 eV on average."}, "notes": ["Whether the gap is direct is judged in the zone of the magnetic cell, which is twice as large as the crystal's primitive cell and folds its bands.", "The remaining notes are on the crystal's structure and ground state.", "r²SCAN can choose the wrong magnetic order, or give one to a crystal that really has none."], "caution": "The crystal's structure or ground state is in some doubt; see the notes after the results.", "structure": {"cell": {"a": 4.735, "c": 23.452}, "sites": [["Na", "3a", 0, 0, 0], ["Ru", "3b", 0, 0, 0.5], ["P", "6c", 0, 0, 0.2397], ["O", "6c", 0, 0, 0.3029], ["O", "18f", 0.015, 0.374, 0.8818]], "relaxed_in": "r²SCAN", "starting_structure": "a calculated one, made by putting other elements into a structure from the Materials Project or the Crystallography Open Database and relaxing it with the learned potential PET-OMat"}, "values": {"band_gap_eV": 2.05, "gap_type": "indirect", "least_direct_gap_eV": 2.1}, "ground_state": {"method": "r²SCAN", "program": "dft", "energy_above_hull_meV_per_atom": 53, "band_gap_eV": 0.9, "magnetic_order": "antiferromagnetic"}, "notes_on_the_results": {"notes": ["The remaining notes are on the crystal's structure and ground state.", "A non-collinear magnetic order, of which none was calculated, is likely to be lower.", "The ground state leaves out spin–orbit coupling, which is strong on Ru, and can change or remove the moments, and with them the order and any gap."]}, "run_times": {"this_property": ["HSE06 single point with band energies (24 atoms, 32 k-points, bands at 5 k-points, spin-polarised): 1.7 min on 16 vCPUs (Intel Xeon)."]}}